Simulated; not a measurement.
{"material": "amorphous ZrO₂", "defect": "interstitial Co", "method": "These results are calculated by density functional theory, in the hybrid HSE06 unless a key names another functional. The film is modelled by 6 periodic cells, with no surface, which were chosen from 12 for a low energy and a wide gap. First the learned potential PET-MAD-S 1.6 quenched them from the melt at about 70 K/ps, with springs to keep hot anions from pairing. r²SCAN then aged each by keeping whichever of over 100 local disturbances lowered it, and r²SCAN+rVV10 relaxed it to zero stress. Plain r²SCAN then relaxed its atoms once more. Each site is a random hollow of a cell. The film only relaxes about the defect, and isn't melted or annealed with it, so an impurity that was there during growth may be bonded otherwise. The search can move the defect by a bond or more, and to another place at each charge. Our plane-wave PAW DFT code relaxed each charge at fixed volume and spin, first in r²SCAN (500 eV) from distorted starts and from the neighbouring charges' structures, and then in HSE06 (450 eV) from the best of those, and at some sites also from the bond that two holes make in the cell with nothing added, at Γ. Spin–orbit coupling and zero-point motion are left out. Charged cells have Kumagai and Oba's correction, and vertical levels that of Gake et al., both in our own code, with the film's dielectric constants from perturbation theory in r²SCAN, at Γ in one to three of its cells. A carrier that is trapped away from the defect gets a point charge of its own, even in a neutral cell. Where such a neutral has one pair and no spin, the defect's point charge is shifted by the dipole of the ions' moves. With a distant carrier the correction is rough, and can be off by more than the error stated below.", "known_error": "In our tests, mostly on vacancies, H and main-group guests in oxides and nitrides, a site's thermodynamic level in HSE06 moved by 0.05 eV in VASP at the same structures (root mean square), by 0.2 in a cell four times as large, and by 0.2 with 60% more starts, which moved a mean of six sites by 0.1. Most hardly moved, and a few by 1 eV or more. Those starts moved HSE06's vertical levels by 0.4 eV, and formation energies in both HSE06 and r²SCAN by 0.2, apart from two sites in Si₃N₄. Where we compared them, HSE06's gaps of such cells lay from about 1.5 eV under measured ones (SiO₂ and AlN) to about 1 over (Nb₂O₅), so whether a level near an edge is in a real film's gap isn't settled.", "check_against_measurements": "In HSE06, eleven vertical levels in amorphous oxides were 0.9 eV from measured absorption, photoemission and detrapping energies (root mean square), which misses our bar of 0.6, though an absorption also has the attraction that these leave out. The error in a change was 1.2 eV, against 2.1 for predicting none. HSE06's thermodynamic levels in two silicate glasses failed against redox potentials in melts: under 80% of pairs were in order, and changes were worse than predicting none. A melt compensates each charge and these cells don't, and the errors follow the defect's charge, by about 1 eV for each unit.", "definitions": "A level is the Fermi level at which two relaxed charges are equal in energy, whatever barrier lies between them. A vertical level keeps the atoms of its first charge, and has no attraction between electron and hole. Each method's edges are its own highest filled and lowest empty levels of the same cell with nothing added. They can be tail states, and they and the film's own traps can lie on the miscoordinated atoms that a fast quench leaves. U is the level at which a charge gains an electron less that at which it loses one. It is given only at sites where every carrier is on or beside the defect, and the spin on the Co changes in both steps with no bond between anions made or broken, so its mean needn't be the difference of the mean levels. A carrier counts as spread if under about half of it lies in a sphere of 15 atoms' volume. So small a cell can't hold a shallow, hydrogen-like state. A state with no unpaired electron is spin-restricted. Each method has its own state of each charge, which is the lowest that it found before any correction, except that one with a spread carrier has to be 0.7 eV lower to count, and one with a carrier trapped elsewhere 0.5 eV. Charges that weren't tried can be lower, as the film itself can trap further carriers. A bond is any contact within 0.45 Å of the covalent radii's sum that no third atom bridges at over 80°. But two cations, or two anions, that have two N or O neighbours in common count as bonded only if they share a filled orbital near the gap. Formation energies have the Fermi level at the method's own valence edge, and exchange atoms with fcc Co. They leave out what the glass itself gained, where undoing the defect shows a gain. If the Co held all the change, its formal valence would be the charge. An atom's spin or share is that in its Voronoi cell. Where a state lists contacts between the film's cations, two that have an N or O neighbour in common appear only if they share a filled orbital near the gap. A real bond can be missing from that list.", "charges_tried": ["+4", "+3", "+2", "+1", "0"], "site": "1 of 6", "place_angstrom": [2.7, 6.94, 8.99], "the_host_cells_atoms_by_number_of_bonds_in_r2scan": {"O": {"2": 1, "3": 48, "4": 23}, "Zr": {"5": 1, "6": 12, "7": 23}}, "structure_before_relaxing_made_from_the_r2scan_host": {"lattice_angstrom": [[10.781, -0.243, 0.271], [-0.239, 11.402, 0.036], [0.272, 0.034, 10.858]], "positions_angstrom": {"O1": [11.08, 0.84, 10.55], "O2": [0.97, 1.37, 7.25], "O3": [10.12, 6.13, 8.56], "O4": [5.57, 4.63, 1.1], "O5": [1.54, 9.35, 1.35], "O6": [9.0, 8.12, 9.72], "O7": [5.75, 11.24, 7.45], "O8": [2.54, 5.81, 5.42], "O9": [9.94, 6.13, 0.72], "O10": [10.01, 3.56, 1.99], "O11": [0.52, 10.02, 9.43], "O12": [8.1, 4.27, 5.64], "O13": [11.04, 8.69, 3.85], "O14": [5.45, 4.95, 3.89], "O15": [10.36, 9.97, 7.36], "O16": [4.99, 7.62, 0.93], "O17": [-0.52, 7.84, 6.15], "O18": [5.62, 1.86, 1.36], "O19": [8.41, 4.07, 10.84], "O20": [6.07, 11.73, 3.92], "O21": [2.15, 5.17, 8.2], "O22": [10.06, 2.67, 4.63], "O23": [7.68, 6.67, 6.72], "O24": [0.89, 3.88, 10.21], "O25": [4.41, 1.62, 6.08], "O26": [2.54, 5.73, 0.32], "O27": [3.29, 10.88, 4.7], "O28": [9.12, -0.2, 4.6], "O29": [1.23, 0.35, 2.14], "O30": [2.76, -0.11, 10.47], "O31": [3.28, 3.02, 0.6], "O32": [5.83, 7.79, 3.59], "O33": [5.27, 1.02, 9.83], "O34": [-0.43, 5.56, 4.37], "O35": [0.93, 6.89, 2.11], "O36": [8.14, 5.87, 2.97], "O37": [4.39, 6.22, 8.71], "O38": [1.71, 8.08, 8.19], "O39": [9.53, 9.22, 1.45], "O40": [6.79, 6.54, 9.44], "O41": [3.18, 8.34, 5.77], "O42": [7.19, 1.91, 5.92], "O43": [7.02, 2.24, 8.62], "O44": [8.09, 4.61, 8.17], "O45": [1.83, 4.36, 2.76], "O46": [7.95, 9.43, 6.35], "O47": [5.34, 3.95, 9.29], "O48": [3.11, 2.7, 8.68], "O49": [8.62, 0.52, 7.54], "O50": [9.14, 12.41, 2.06], "O51": [3.34, 8.42, 10.37], "O52": [5.46, 3.86, 6.73], "O53": [7.6, 7.27, 0.99], "O54": [1.35, 13.51, 4.16], "O55": [4.26, 8.84, 8.1], "O56": [7.71, 1.47, 0.09], "O57": [8.6, 8.17, 4.15], "O58": [2.2, 3.26, 6.22], "O59": [4.01, -0.4, 2.04], "O60": [6.9, -1.09, 1.78], "O61": [2.76, 11.06, 7.49], "O62": [4.19, 2.66, 3.62], "O63": [8.66, 10.75, 9.94], "O64": [9.89, 2.33, 8.91], "O65": [3.8, 6.16, 2.57], "O66": [6.35, 9.64, 9.93], "O67": [5.17, 6.74, 6.21], "O68": [7.3, 2.79, 3.3], "O69": [0.91, -0.24, 4.74], "O70": [3.38, 8.62, 3.16], "O71": [10.54, 3.9, 6.92], "O72": [5.75, 9.67, 5.21], "Zr73": [6.19, 6.28, 2.16], "Zr74": [4.95, 2.17, 7.93], "Zr75": [7.76, 9.18, 0.33], "Zr76": [7.16, 0.15, 9.12], "Zr77": [3.02, 6.83, 7.28], "Zr78": [8.75, 6.02, 10.06], "Zr79": [9.77, 7.43, 2.54], "Zr80": [0.27, 10.77, 0.55], "Zr81": [10.62, 0.96, 3.77], "Zr82": [2.57, 9.82, 9.11], "Zr83": [2.13, -1.22, 3.24], "Zr84": [5.73, 3.05, 4.8], "Zr85": [5.13, 9.99, 3.16], "Zr86": [10.4, 0.12, 8.64], "Zr87": [6.22, 5.5, 7.68], "Zr88": [3.86, 4.08, 2.33], "Zr89": [1.07, 3.33, 8.03], "Zr90": [9.64, 2.4, 0.26], "Zr91": [5.27, 7.92, 9.79], "Zr92": [7.38, -0.11, 5.74], "Zr93": [3.96, 6.89, 4.46], "Zr94": [7.01, 7.96, 5.35], "Zr95": [8.51, 2.8, 7.26], "Zr96": [2.76, 7.63, 1.37], "Zr97": [10.51, 8.19, 8.39], "Zr98": [3.4, 4.5, 9.7], "Zr99": [1.14, 4.1, 4.72], "Zr100": [0.68, 5.1, 1.08], "Zr101": [4.07, 1.07, 11.47], "Zr102": [4.12, 10.05, 6.43], "Zr103": [8.82, 4.11, 3.72], "Zr104": [6.63, 3.13, 10.69], "Zr105": [2.4, 1.22, 5.74], "Zr106": [7.3, 1.0, 2.21], "Zr107": [9.49, 5.68, 6.56], "Zr108": [9.9, 9.42, 5.4], "Co109": [2.7, 6.94, 8.99]}}, "gap_in_hse06_ev": 5.28, "gap_in_r2scan_ev": 4.11, "levels": [{"charges": "+4/+3", "above_valence_edge_in_hse06_ev": 1.37, "below_conduction_edge_in_hse06_ev": 3.91, "above_valence_edge_in_r2scan_ev": 0.22, "notes_on_hse06": ["Here a carrier lies mainly on the film's atoms beyond the defect's first neighbours at charge +4, in a trap that the film has anyway or that the defect made."]}, {"charges": "+3/+2", "above_valence_edge_in_hse06_ev": 1.21, "below_conduction_edge_in_hse06_ev": 4.07, "above_valence_edge_in_r2scan_ev": 0.79}, {"charges": "+2/+1", "above_valence_edge_in_hse06_ev": 3.46, "below_conduction_edge_in_hse06_ev": 1.82, "above_valence_edge_in_r2scan_ev": 2.37}, {"charges": "+1/0", "above_valence_edge_in_hse06_ev": 4.55, "below_conduction_edge_in_hse06_ev": 0.73, "above_valence_edge_in_r2scan_ev": 3.7, "notes_on_hse06": ["Here a carrier lies mainly on the film's atoms beyond the defect's first neighbours at charge 0, in a trap that the film has anyway or that the defect made."]}, {"charges": "+4/+2", "above_valence_edge_in_hse06_ev": 1.29, "below_conduction_edge_in_hse06_ev": 3.99, "above_valence_edge_in_r2scan_ev": 0.5, "notes_on_hse06": ["Here a carrier lies mainly on the film's atoms beyond the defect's first neighbours at charge +4, in a trap that the film has anyway or that the defect made."]}], "vertical_levels": [{"from_charge": "+3", "to_charge": "+2", "above_valence_edge_in_hse06_ev": 2.4, "below_conduction_edge_in_hse06_ev": 2.88}, {"from_charge": "+2", "to_charge": "+3", "above_valence_edge_in_hse06_ev": -0.01, "below_conduction_edge_in_hse06_ev": 5.29, "notes_on_hse06": ["Here it lies within the valence band."]}, {"from_charge": "+2", "to_charge": "+1", "above_valence_edge_in_hse06_ev": 4.41, "below_conduction_edge_in_hse06_ev": 0.87}, {"from_charge": "+1", "to_charge": "+2", "above_valence_edge_in_hse06_ev": 2.46, "below_conduction_edge_in_hse06_ev": 2.82}], "u_by_charge_in_hse06_ev": {"+2": 2.25}, "states_in_hse06": [{"charge": "+4", "unpaired_electrons": 3, "carriers": "some trapped elsewhere in the film", "lowest_of_the_charges_tried_at_fermi_levels": "below 1.29 eV", "formation_energy_in_r2scan_ev": -4.3, "correction_included_in_hse06_ev": 1.75, "bonds_of_the_added_Co": "O at 1.98, O at 2.03, O at 2.07, O at 2.20, O at 2.24, O at 2.32 Å", "new_bonds_between_anions": ["O14–O36 at 1.46 Å"], "atoms_with_most_spin": [{"atom": "Co109", "spin": 2.71}], "trapped_pairs": [{"what": "two holes, in a new bond", "mainly_on": [{"atom": "O14", "from_the_added_atom_angstrom": 7.3, "bonds": "O at 1.46, Zr at 2.23, Zr at 2.41 Å"}, {"atom": "O36", "from_the_added_atom_angstrom": 6.2, "bonds": "O at 1.46, Zr at 2.21, Zr at 2.28, Zr at 2.48 Å"}]}], "other_minima": [{"uncorrected_energy_over_this_in_hse06_ev": 0.91, "unpaired_electrons": 3, "carriers": "on or beside the defect"}, {"uncorrected_energy_over_this_in_hse06_ev": 1.11, "unpaired_electrons": 5}], "unpaired_electrons_tried_in_either_method": [1, 3, 5], "starts": {"HSE06": 3, "r²SCAN": 20}, "largest_force_ev_per_angstrom": 0.025, "relaxed_positions_of_atoms_that_moved_over_0.15_angstrom": {"O5": [1.28, 9.2, 1.37], "O7": [5.84, 11.04, 7.41], "O9": [10.22, 6.33, 0.56], "O10": [9.87, 3.74, 1.96], "O12": [8.11, 4.08, 5.69], "O13": [11.31, 8.7, 4.01], "O14": [6.11, 5.17, 3.91], "O16": [4.9, 7.55, 0.82], "O23": [7.62, 6.59, 6.48], "O24": [0.8, 4.06, 10.21], "O26": [2.42, 5.81, 0.2], "O32": [5.77, 7.87, 3.44], "O35": [1.12, 6.8, 2.24], "O36": [7.41, 5.77, 3.65], "O38": [1.62, 7.94, 8.38], "O39": [9.51, 9.44, 1.37], "O42": [7.23, 1.77, 5.99], "O46": [8.05, 9.3, 6.13], "O51": [3.34, 8.57, 10.41], "O57": [8.85, 8.11, 3.89], "O62": [4.35, 3.1, 3.81], "O67": [5.02, 6.71, 6.16], "Zr73": [6.04, 6.33, 2.02], "Zr79": [10.35, 7.87, 2.43], "Zr80": [0.25, 10.94, 0.5], "Zr83": [2.25, -1.12, 3.26], "Zr84": [5.97, 2.98, 4.92], "Zr92": [7.46, -0.23, 5.71], "Zr93": [3.88, 7.03, 4.45], "Zr94": [7.19, 7.85, 5.0], "Zr100": [0.69, 5.1, 1.23], "Co109": [0.97, 6.2, 9.55]}}, {"charge": "+3", "unpaired_electrons": 4, "carriers": "on or beside the defect", "formation_energy_in_r2scan_ev": -4.09, "correction_included_in_hse06_ev": 1.25, "bonds_of_the_added_Co": "O at 1.79, O at 1.89, O at 1.99, O at 2.13, O at 2.21, O at 2.29 Å", "atoms_with_most_spin": [{"atom": "Co109", "spin": 3.11}, {"atom": "O9", "spin": 0.35, "from_the_added_atom_angstrom": 1.8, "bonds": "Co at 1.79, Zr at 2.23, Zr at 2.31 Å"}, {"atom": "O21", "spin": 0.15, "from_the_added_atom_angstrom": 1.9, "bonds": "Co at 1.89, Zr at 2.19, Zr at 2.21, Zr at 2.21 Å"}, {"atom": "O3", "spin": 0.1, "from_the_added_atom_angstrom": 2.0, "bonds": "Co at 1.99, Zr at 2.10, Zr at 2.17, Zr at 2.18 Å"}], "other_minima": [{"uncorrected_energy_over_this_in_hse06_ev": 2.65, "unpaired_electrons": 4, "carriers": "some trapped elsewhere in the film"}], "unpaired_electrons_tried_in_either_method": [0, 2, 4], "starts": {"HSE06": 2, "r²SCAN": 13}, "largest_force_ev_per_angstrom": 0.034, "relaxed_positions_of_atoms_that_moved_over_0.15_angstrom": {"O9": [10.27, 6.09, 0.22], "O26": [2.32, 5.89, 0.07], "O38": [1.62, 7.86, 8.42], "O53": [7.67, 7.17, 0.86], "Zr78": [8.63, 6.0, 9.94], "Zr79": [9.81, 7.55, 2.66], "Zr88": [4.0, 4.05, 2.4], "Zr100": [0.81, 4.98, 1.27], "Co109": [0.94, 6.14, 9.47]}}, {"charge": "+2", "unpaired_electrons": 3, "carriers": "on or beside the defect", "lowest_of_the_charges_tried_at_fermi_levels": "above 1.29 eV and below 3.46 eV", "formation_energy_in_r2scan_ev": -3.29, "correction_included_in_hse06_ev": 0.68, "bonds_of_the_added_Co": "O at 1.98, O at 2.05, O at 2.05, O at 2.20, O at 2.22, O at 2.29 Å", "atoms_with_most_spin": [{"atom": "Co109", "spin": 2.7}], "unpaired_electrons_tried_in_either_method": [1, 3], "starts": {"HSE06": 1, "r²SCAN": 11}, "largest_force_ev_per_angstrom": 0.024, "relaxed_positions_of_atoms_that_moved_over_0.15_angstrom": {"O9": [10.12, 6.15, 0.47], "O26": [2.35, 5.85, 0.14], "O38": [1.64, 7.92, 8.36], "Zr100": [0.73, 5.04, 1.25], "Co109": [0.98, 6.17, 9.56]}}, {"charge": "+1", "unpaired_electrons": 2, "carriers": "on or beside the defect", "lowest_of_the_charges_tried_at_fermi_levels": "above 3.46 eV and below 4.55 eV", "formation_energy_in_r2scan_ev": -0.93, "correction_included_in_hse06_ev": 0.26, "bonds_of_the_added_Co": "O at 2.08, O at 2.11, O at 2.20, O at 2.30, O at 2.32, O at 2.35 Å", "atoms_with_most_spin": [{"atom": "Co109", "spin": 1.96}], "unpaired_electrons_tried_in_either_method": [0, 2, 4], "starts": {"HSE06": 1, "r²SCAN": 16}, "largest_force_ev_per_angstrom": 0.044, "relaxed_positions_of_atoms_that_moved_over_0.15_angstrom": {"O26": [2.43, 5.81, 0.23], "Co109": [0.98, 6.17, 9.6]}}, {"charge": "0", "unpaired_electrons": 1, "carriers": "some trapped elsewhere in the film", "lowest_of_the_charges_tried_at_fermi_levels": "above 4.55 eV", "formation_energy_in_r2scan_ev": 2.77, "correction_included_in_hse06_ev": 0.02, "bonds_of_the_added_Co": "O at 2.08, O at 2.11, O at 2.17, O at 2.29, O at 2.30, O at 2.37 Å", "atoms_with_most_spin": [{"atom": "Co109", "spin": 1.96}, {"atom": "Zr79", "spin": -0.34, "from_the_added_atom_angstrom": 4.2, "bonds": "O at 2.05, O at 2.13, O at 2.21, O at 2.25, O at 2.33, O at 2.36, O at 2.85 Å"}, {"atom": "Zr100", "spin": -0.26, "from_the_added_atom_angstrom": 2.7, "bonds": "O at 2.05, O at 2.05, O at 2.12, O at 2.15, O at 2.16, O at 2.27 Å"}], "other_minima": [{"uncorrected_energy_over_this_in_hse06_ev": 0.0, "unpaired_electrons": 3}, {"uncorrected_energy_over_this_in_hse06_ev": 0.19, "unpaired_electrons": 3}, {"uncorrected_energy_over_this_in_hse06_ev": 0.75, "unpaired_electrons": 1, "carriers": "on or beside the defect"}], "unpaired_electrons_tried_in_either_method": [1, 3], "starts": {"HSE06": 5, "r²SCAN": 17}, "largest_force_ev_per_angstrom": 0.03, "relaxed_positions_of_atoms_that_moved_over_0.15_angstrom": {"O9": [10.03, 6.2, 0.59], "O26": [2.43, 5.81, 0.22], "O53": [7.52, 7.21, 0.86], "Zr79": [9.88, 7.32, 2.66], "Zr100": [0.64, 5.12, 1.23], "Co109": [0.98, 6.16, 9.6]}}]}